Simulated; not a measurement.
{"formula": "PuNF", "space_group": "R-3m", "property": "magnetic ground state among collinear orders", "method": {"name": "r²SCAN", "program": "dft", "known_error": "On compounds of Ce, Yb and the actinides in our tests, it told rightly whether a magnet has a net moment or is an antiferromagnet in 29 of 41, and gave moments to 30 of 43 that have no magnetic order."}, "notes": ["The moments are spins alone, and a site's is that within a sphere whose radius is about 0.4 of its atom's shortest bond.", "A partly filled 5f shell has several states in r²SCAN, and a calculation can end in one that is up to 0.1 eV per atom above the lowest, with another gap and another ranking of the magnetic orders.", "The moments on plutonium are the spins alone, without the orbital moment, which opposes the spin and is usually as large or larger. The real moments on plutonium, and their order, may be quite different, or they may vanish.", "r²SCAN puts the filled 5f levels of plutonium too high and the empty ones too low, so the real gap may be much wider than r²SCAN's, as it was by 1.5 to 2 eV in our tests of three dioxides."], "caution": "Some of these results are doubtful; see the notes after them.", "structure": {"cell": {"a": 3.874, "c": 19.541}, "sites": [["Pu", "6c", 0, 0, 0.2382], ["N", "6c", 0, 0, 0.1244], ["F", "6c", 0, 0, 0.3702]], "relaxed_in": "r²SCAN", "starting_structure": "a calculated one from the Open Quantum Materials Database"}, "values": {"magnetic_order": "ferromagnetic", "kind_of_order_is_decided_in_this_method": false, "net_moment_μB_per_formula_unit": 4.0, "magnetisation_T": 1.1, "site_moments_μB": {"Pu": [3.68, 3.64], "N": [-0.18, -0.22]}, "list_of_orders": [{"order": "parallel spins", "energy_meV_per_magnetic_atom": 0}, {"order": "spins opposed in none of the Pu–Pu pairs at 3.56 Å, none at 3.59 Å, all at 4.32 Å and all at 4.38 Å", "energy_meV_per_magnetic_atom": 0.4}, {"order": "spins opposed in none of the Pu–Pu pairs at 3.56 Å, half at 3.59 Å, half at 4.32 Å and all at 4.38 Å", "energy_meV_per_magnetic_atom": 55}, {"order": "spins opposed in none of the Pu–Pu pairs at 3.56 Å, half at 3.59 Å, half at 4.32 Å and none at 4.38 Å", "energy_meV_per_magnetic_atom": 55}, {"order": "spins opposed in all of the Pu–Pu pairs at 3.56 Å, none at 3.59 Å, none at 4.32 Å and all at 4.38 Å", "energy_meV_per_magnetic_atom": 70}]}, "ground_state": {"method": "r²SCAN", "program": "dft", "energy_above_hull_meV_per_atom": null}, "notes_on_the_results": {"notes": ["By their coarse meshes of k-points, the list's energies can be several meV off.", "The magnetic order is undecided, since the lowest states are too close to rank with confidence. One of them has opposed spins and no net moment, and the values are for another.", "This is the lowest state found from 12 collinear starts. The list's distances and energies, per Pu, are from rougher runs with fewer k-points, on the structure relaxed from parallel spins. With the full k-points, and relaxed only where that promised a gain, the best other state lies 0.7 meV per Pu higher. The list leaves out further states, from +70 up.", "An order of the f orbitals strains the crystal by up to 0.5% and shifts atoms by up to 0.05 Å, which is averaged out in the structure that is given. Before that averaging, half of Pu has 4 N (1 at 2.22, 1 at 2.26 and 2 at 2.33 Å) and half has 4 N (1 at 2.23 and 3 at 2.31 Å).", "The f electrons can settle in several states here, and a plain start needn't reach the lowest. So after a first relaxation and search of the magnetic orders, the DFT code searched for it, on coarse settings and with no symmetry imposed. The r²SCAN structure and order were then found again, starting from that search's orbitals, which may have less symmetry than the structure that is given. A lower state may still exist, as in a larger cell. The starts and orders that this record tells of are the second search's. Each search of the orbitals was also tried with a negligible U, of 10⁻⁶ eV, which can change where it ends. The crystal isn't compared with competing phases, since their orbitals weren't searched in that way. Even so, it lies at least about 16 meV per atom above another structure of this formula, one built by analogy with a form of PuOF. The ground state wasn't run with spin–orbit coupling, since such a run can't be started from chosen orbitals here."]}}